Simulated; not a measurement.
{"formula": "K2NiF6", "space_group": "Fm-3m", "property": "band gap under pressure", "method": {"name": "r²SCAN+U (U = 2.4 eV on Ni), from cells of slightly less and more volume with the shape and atoms relaxed, at 0 K", "program": "dft", "known_error": "In our tests of r²SCAN on nine mostly stiff crystals without moments, the gap's dE/d ln V was on average 1.0 eV from the measured one and its dE/dP 7 meV per GPa, though a soft crystal's error per GPa can be many times that."}, "notes": ["The remaining notes are on the crystal's structure and ground state.", "In a compound of low-spin Fe, Co or Ni without moments, the gap in r²SCAN+U can be too wide as well as too narrow."], "caution": "Some of these results are doubtful; see the notes after them.", "structure": {"cell": {"a": 8.041}, "sites": [["K", "8c", 0.25, 0.25, 0.25], ["Ni", "4a", 0, 0, 0], ["F", "24e", 0.221, 0, 0]], "relaxed_in": "r²SCAN+U (U = 2.4 eV on Ni)", "starting_structure": "a calculated one from the Materials Project"}, "values": {"gap_slope_with_pressure_meV_per_GPa": -17.5, "gap_slope_with_log_volume_eV": 0.44, "least_direct_gap_slope_with_log_volume_eV": 0.4, "hydrostatic_bulk_modulus_GPa": 25.3}, "ground_state": {"method": "r²SCAN+U", "program": "dft", "energy_above_hull_meV_per_atom": 0, "band_gap_eV": 2.93, "magnetic_order": "none"}, "notes_on_the_results": {"notes": ["With 2% less and more volume (steps of 0.02 in ln V), and the shape and atoms relaxed, the pressure changes by +0.54 and −0.48 GPa, which is a bulk modulus of 25.3 GPa.", "The r²SCAN+U gap changes by −9 meV when squeezed and by +9 meV when stretched, so dE/d ln V is 0.44 eV and dE/dP is −17.5 meV per GPa.", "The least direct gap changes by −8 meV when squeezed and by +8 meV when stretched, so its dE/d ln V is 0.40 eV and its dE/dP is −15.9 meV per GPa.", "A slope of under 1 eV in the volume is within the method's error, so even its sign is unsure."]}, "run_times": {"this_property": ["r²SCAN+U relaxation in a fixed cell, 3 runs (9 atoms, 7×7×7 k-mesh): from 9 s (1 step) to 14 s (3 steps) on 4 vCPUs (AMD EPYC), summing to 36 s.", "r²SCAN+U single point with band energies, 3 runs (9 atoms, 7×7×7 k-mesh, bands at 23 k-points): 6 to 8 s each on 4 vCPUs (AMD EPYC), summing to 22 s.", "Together these used 3.9 vCPU-minutes."]}}